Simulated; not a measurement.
{"formula": "Sc3MgZr2", "space_group": "P4/mmm", "property": "orbital make-up of the electronic states", "method": {"name": "r²SCAN, with Löwdin's projections of the states", "program": "our DFT code", "known_error": "In our tests on 61 crystals, our DFT code and VASP agreed within 0.05 eV on a centre and 1 point on a share nine times in ten, but another choice of orbitals often changes a share by 10 to 60% of itself, and typically moves a centre by 0.1 eV, or by 0.3 for an early metal's d and 0.7 for a metal's p."}, "notes": ["Our DFT code projects the states on free atoms' orbitals, made orthogonal by Löwdin's method, and our own script averages over energy, so counts and shares are approximate.", "A shell's centre is the mean energy of the middle 80% of its filled states, over all its element's atoms, and its marks are the means around their 10% and 90% points. Its count includes its share of the bonds, so a formally empty shell has one too.", "Energies are from the Fermi level, and states are counted down to −17 eV. A shell may have gaps between its marks, so its centre is a mean and needn't be a level. Weight in a distant band can pull a mark far out, and the centre too.", "Densities of states are of both spins, and are converged to about 5%, except beside narrow peaks and in dips. Those at the Fermi level are averaged over about 0.1 eV, so beside a steep edge they take in its tail.", "The rest of the states lies in shells that aren't named, such as most elements' outer s, or in no orbital, as between the atoms. Most metals' empty p shells aren't projected on, so their neighbours' counts and shares take in part of that weight.", "The d shell of Sc is wide enough to take in part of the neighbours' states, so its weight in the filled states and at the Fermi level can be too high."], "structure": {"cell": {"a": 3.252, "c": 13.495}, "sites": [["Sc", "1a", 0, 0, 0], ["Sc", "2g", 0, 0, 0.3309], ["Mg", "1d", 0.5, 0.5, 0.5], ["Zr", "2h", 0.5, 0.5, 0.1707]], "relaxed_in": "r²SCAN", "starting_structure": "a calculated one from the Alexandria database"}, "values": {"filled_shells": {"Sc 3d": {"electrons_per_atom": 1.8, "centre_eV": -1.03, "lower_mark_eV": -2.3, "upper_mark_eV": -0.2}, "Zr 4d": {"electrons_per_atom": 3.3, "centre_eV": -1.12, "lower_mark_eV": -2.3, "upper_mark_eV": -0.3}}, "states_at_the_fermi_level_per_eV_per_atom": 1.11, "mean_states_per_eV_per_atom_in_ranges_from_the_fermi_level": {"−1.5 to 0 eV": 1.16, "−0.3 to 0 eV": 1.04, "0 to 0.3 eV": 1.04, "0 to 1.5 eV": 1.21}, "shares_at_the_fermi_level_percent": {"Sc 3d": 42, "Zr 4d": 34, "the rest": 24}, "states_at_the_fermi_level_per_eV_per_atom_of_its_element": {"Sc 3d": 0.93, "Zr 4d": 1.13}}, "ground_state": {"method": "r²SCAN", "program": "our DFT code", "energy_above_hull_meV_per_atom": 21, "magnetic_order": "none"}, "notes_on_the_results": {"notes": ["Within 1.5 eV of the Fermi level the density of states, per eV and atom and averaged over about 0.1 eV, is highest (2.13) at the upper end of that range. Within 1.5 eV of the Fermi level it is lowest (0.89) at the lower end of that range."]}, "run_times": {"this_property": ["Our DFT code, r²SCAN single point with density of states (6 atoms, 363 k-points, 2,000-point k-mesh for the density of states): 26 s on 4 vCPUs (AMD EPYC)."]}}